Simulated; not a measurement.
{"formula": "CaPd3Zn2", "space_group": "P6/mmm", "property": "orbital make-up of the electronic states", "method": {"name": "r²SCAN, with Löwdin's projections of the states", "program": "our DFT code", "known_error": "In our tests on 61 crystals, our DFT code and VASP agreed within 0.05 eV on a centre and 1 point on a share nine times in ten, but another choice of orbitals often changes a share by 10 to 60% of itself, and typically moves a centre by 0.1 eV, or by 0.3 for an early metal's d and 0.7 for a metal's p."}, "notes": ["Our DFT code projects the states on free atoms' orbitals, made orthogonal by Löwdin's method, and our own script averages over energy, so counts and shares are approximate.", "A shell's centre is the mean energy of the middle 80% of its filled states, over all its element's atoms, and its marks are the means around their 10% and 90% points. Its count includes its share of the bonds, so a formally empty shell has one too.", "In our tests against measurement (in arXiv:1505.05245 and arXiv:2007.11150), r²SCAN put the d states of Zn and Cd 1.6 to 3.2 eV too high.", "Energies are from the Fermi level, and states are counted down to −12 eV, or −17 for Zn 3d. A shell may have gaps between its marks, so its centre is a mean and needn't be a level. Weight in a distant band can pull a mark far out, and the centre too.", "Densities of states are of both spins, and are converged to about 5%, except beside narrow peaks and in dips. Those at the Fermi level are averaged over about 0.1 eV, so beside a steep edge they take in its tail.", "The empty d shell of Ca is projected on for the shares, and not for the counts.", "The d shell of Ca is wide enough to take in part of the neighbours' states, so its weight at the Fermi level can be too high."], "caution": "Some of these results are doubtful; see the notes after them.", "structure": {"cell": {"a": 5.577, "c": 3.927}, "sites": [["Ca", "1a", 0, 0, 0], ["Pd", "3g", 0.5, 0, 0.5], ["Zn", "2c", "1/3", "2/3", 0]], "relaxed_in": "r²SCAN", "starting_structure": "a calculated one from the Alexandria database"}, "values": {"filled_shells": {"Pd 4d": {"electrons_per_atom": 9.6, "centre_eV": -2.92, "lower_mark_eV": -4.7, "upper_mark_eV": -1.6}, "Zn 3d": {"electrons_per_atom": 10.0, "centre_eV": -7.31, "lower_mark_eV": -7.5, "upper_mark_eV": -6.7}}, "states_at_the_fermi_level_per_eV_per_atom": 0.29, "mean_states_per_eV_per_atom_in_ranges_from_the_fermi_level": {"−1.5 to 0 eV": 0.35, "−0.3 to 0 eV": 0.29, "0 to 0.3 eV": 0.3, "0 to 1.5 eV": 0.37}, "shares_at_the_fermi_level_percent": {"Pd 4d": 22, "Ca 3d": 14, "Zn 3d": 1, "the rest": 63}, "states_at_the_fermi_level_per_eV_per_atom_of_its_element": {"Ca 3d": 0.24, "Pd 4d": 0.13, "Zn 3d": 0.008}}, "ground_state": {"method": "r²SCAN", "program": "our DFT code", "energy_above_hull_meV_per_atom": 9, "magnetic_order": "none"}, "notes_on_the_results": {"notes": ["Within 1.5 eV of the Fermi level the density of states, per eV and atom and averaged over about 0.1 eV, is highest (0.58) at the lower end of that range. Within 1.5 eV of the Fermi level it is lowest (0.27) at +0.90 eV.", "The rest of the states lies in shells that aren't named, such as most elements' outer s, or in no orbital, as between the atoms. At the Fermi level it is so large that the named shells are a poor description. Most metals' empty p shells aren't projected on, so their neighbours' counts and shares take in part of that weight."]}, "run_times": {"this_property": ["Our DFT code, r²SCAN single point with density of states, 2 runs (6 atoms, 576 k-points, 3,332-point k-mesh for the density of states): 25 to 27 s each on 4 vCPUs (AMD EPYC).", "Of these, the runs added for the analysis of the shells (methods run: r²SCAN) used 1.8 vCPU-minutes.", "Of these, the runs added for the analysis of the Fermi level (methods run: r²SCAN) used 1.7 vCPU-minutes.", "A calculation may also rest on runs that weren't added for it."]}}